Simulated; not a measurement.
{"step": "CH3CH2CH2* → CH3CH2CH* + H*", "face": "RuAl(100)", "about": "Part of a network of reactions for the thermal atomic layer deposition of RuAl on itself. The slab was cut from the crystal at rev-vdW-DF2's lattice (a = 2.993 Å), and is 8.8 Å thick, with its lowest 57% of atoms held and Al outermost. In rev-vdW-DF2 it had the lowest surface energy of 8 endings of 5 low-index faces that aren't polar, each in its smallest cell, at chemical potentials midway between those of the film's equilibria with its two neighbouring solids. In rev-vdW-DF2's tests of this slab with Cl, CO and an adatom, a finer k-mesh than the energies' moved an energy of adsorption by up to 0.02 eV (0.9%), a wider cell (where the site was the same) by 0.02 eV (0.9%), and more held layers by 0.02 eV (1.2%), where the percentages are of those energies' mean size.", "method": "Plane-wave PAW DFT in our DFT code. rev-vdW-DF2 made the structures and vibrations, from starts that learned potentials proposed, and r²SCAN+rVV10, optB88-vdW and RPBE are single points on those structures. optB88-vdW is close kin to rev-vdW-DF2, so their agreement shows little, and RPBE has no dispersion, so it binds large fragments too weakly. A star marks what is adsorbed. Each fragment is alone in its cell on a clean face, where a film that grows is crowded and rough. Energies are electronic, with no zero-point energy unless they say so. The slab is Al48Ru36, with its lowest 48 atoms held, in a cell of 1.07 nm² by 27.5 Å, with a dipole correction. Its k-mesh is 2×2 shifted for structures and 3×3 for energies, which are extrapolated from a Gaussian smearing of 0.2 eV. Each energy had a search for lower electronic states. rev-vdW-DF2's also tested for a magnet, and the other methods have spin only where it found one. Wavenumbers are with the slab held still, so by the reduced mass the stretch of a bond to one of its atoms is too low, by up to about half where that atom is much the lighter. Reactants and products are each at their lowest found, and apart, from runs that aren't among those timed here. Atoms count as bonded within 1.22 times the sum of their covalent radii plus 0.1 Å, and hollows of different stacking aren't told apart.", "search": "The learned potential PET-MAD began 18 scans and 40 guesses with the bonds half made, and refined the lowest, which it also tried at 24 other places. Another learned potential climbed from 32 copies of the lowest tops. DFT tried 4 of the lowest paths, and a lower one may exist. Moves between sites and conformers are taken to be faster than the step. One calculator jumped between all these structures, which is the likely cause of any warning on its trajectory's energy.", "known_errors": ["Against 15 barriers of small molecules on Ru, Rh, Ir and NiAl, derived from measurements (three are those of functionals that match molecular beams, one of them RPBE), the mean absolute error was 0.41 eV (46% of the mean size) in rev-vdW-DF2, 0.50 (55%) in r²SCAN+rVV10, 0.35 (39%) in optB88-vdW and 0.16 (18%) in RPBE. On average rev-vdW-DF2 put the 7 from the gas 0.56 eV (77%) too low, the 5 splittings on the surface 0.29 eV (31%) too low and the 3 recombinations 0.28 eV (22%) too high. In rev-vdW-DF2, 29 differences between them of over 0.2 eV (0.87 on average) were 58% off, and 86% had the right sign. So rev-vdW-DF2 missed our pass mark (0.2 eV and 25%, with differences under 50% off and 85% right in sign). RPBE met it. Trends between faces are barely tested. No measured case had a halogen, a precursor or a large ligand, or was on Mo or a silicide.", "A random 162 steps were searched again on PET-MAD alone, about three times as hard and from another seed. In rev-vdW-DF2 its top was over 0.1 eV lower (about 14% of a typical barrier) in 24, and that much higher in 11. Only 10 of the lower ones were converged saddles that lead to the products, and those were at most 0.5 eV lower.", "As a test of the program alone, VASP made r²SCAN+rVV10 single points on the same structures for 1099 steps of smaller fragments without spin. Its barriers differed from our DFT code's by a mean 0.004 eV (0.6% of their mean size), and by at most 0.03."], "outcome": "The top is a saddle that was converged on DFT's forces, with a negative curvature along its mode. DFT relaxations from its two sides gave the structures before and after it. Those could stop at 0.05 eV/Å, so either may be a shelf and no true minimum.", "top_above_the_reactants_eV": {"rev-vdW-DF2": 1.82, "r²SCAN+rVV10": 1.89, "optB88-vdW": 1.92, "RPBE": 2.02, "range": "0.20 eV, 10% of their mean size (0.10 eV without RPBE)"}, "reaction_energy_eV": {"rev-vdW-DF2": 0.79, "r²SCAN+rVV10": 1.06, "optB88-vdW": 0.72, "RPBE": 0.87, "range": "0.34 eV, 40% of their mean size (0.34 eV without RPBE)", "signs": "agree"}, "rates": {"about": "By transition-state theory, at kT/h over the highest in free energy of the top and the two sides, with no tunnelling, diffusion or count of equivalent paths. Where two fragments meet, a constant is per site, and is to be multiplied by both coverages. The adsorbate's atoms vibrate harmonically on a rigid slab, with imaginary modes and those under 50 cm⁻¹ raised to that, which understates the entropy of what is loosely bound.", "°C": [200, 300, 400], "forward": {"rev-vdW-DF2_zero_point_change_to_the_top_eV": -0.19, "rev-vdW-DF2_prefactor_over_the_top_at_300_°C_per_s": "3.1e+12", "log10_rate_constant_per_s": {"rev-vdW-DF2": [-5.0, -1.9, 0.3], "r²SCAN+rVV10": [-5.6, -2.4, -0.1], "optB88-vdW": [-6.0, -2.7, -0.4], "RPBE": [-7.1, -3.6, -1.1], "range": [2.1, 1.7, 1.4], "range_without_RPBE": [1.0, 0.8, 0.7]}}, "backward": {"rev-vdW-DF2_zero_point_change_to_the_top_eV": -0.05, "rev-vdW-DF2_prefactor_over_the_top_at_300_°C_per_s": "9.2e+12", "log10_rate_constant_per_s": {"rev-vdW-DF2": [2.5, 4.4, 5.7], "r²SCAN+rVV10": [4.6, 6.1, 7.2], "optB88-vdW": [0.7, 2.9, 4.4], "RPBE": [1.2, 3.3, 4.7], "range": [3.9, 3.2, 2.8], "range_without_RPBE": [3.9, 3.2, 2.8]}}}, "in_rev-vdW-DF2": {"apart": {"CH3CH2CH2*": "C to 1 Al", "CH3CH2CH*": "C to 2 Al", "H*": "H to 1 Al"}, "along_the_path": {"before": {"eV_against_the_top_on_the_structures_mesh": -1.8, "parting_C1–H2_Å": 1.11, "bonded": "C to 1 Al"}, "top": {"eV_against_the_top_on_the_structures_mesh": 0.0, "parting_C1–H2_Å": 1.55, "bonded": "C to 2 Al; H to 1 Al and 1 Ru"}, "after": {"eV_against_the_top_on_the_structures_mesh": -0.85, "parting_C1–H2_Å": 2.37, "bonded": "C to 2 Al; H to 1 Ru"}}, "at_the_top": {"bonds_to_the_slab_Å": {"C1–Al(s)": [2.02, 2.43], "H2–Al(s)": [1.83], "H2–Ru(s)": [1.91]}, "own_bonds_Å": {"C1–C4": 1.51, "C4–C7": 1.53}, "bader_charge_e": -1.25, "bader_charges_e": {"C1": -0.94, "C4": 0.05, "C7": 0.02}, "work_function_eV": {"clean": 3.36, "with_it": 3.48}, "d_band_centre_of_the_bonded_atoms_when_clean_eV": -1.24, "largest_move_of_a_slab_atom_Å": 0.23, "wavenumbers_cm-1": "1253i 51 73 135 187 220 252 373 541 618 736 830 887 949 1035 1042 1140 1231 1261 1284 1350 1391 1430 1439 2694 2883 2900 2908 2970 2995", "structure_Å": "C1 0.00 0.00 1.81; H2 0.51 -0.83 0.61; H3 -1.01 0.13 2.24; C4 0.98 -0.53 2.82; H5 1.24 0.25 3.56; H6 1.96 -0.75 2.31; C7 0.53 -1.80 3.55; H8 -0.40 -1.62 4.10; H9 1.29 -2.17 4.26; H10 0.33 -2.61 2.82; Al(s) 0.42 1.18 0.22; Al(s) -1.19 -1.28 0.11; Ru(s) 0.92 -0.93 -1.26"}}, "run_times": ["a search for a fragment's poses with the learned potential PET-MAD (94 atoms): 366 s on 16 vCPUs (AMD EPYC).", "a search for a step's saddles with the learned potential PET-MAD (94 atoms): 1,250 s on 16 vCPUs (AMD EPYC).", "rev-vdW-DF2 search for a saddle and its ends in our DFT code, with the learned potential PET-MAD choosing the steps, 2 runs (94 atoms): 671 to 989 s each on 16 vCPUs (AMD EPYC).", "rev-vdW-DF2 relaxation of a slab in our DFT code (84 atoms): 28 s on 16 vCPUs (AMD EPYC).", "rev-vdW-DF2 single point on a slab in our DFT code, with a search for lower electronic states, 3 runs (84 to 94 atoms): 16 to 342 s each on 16 vCPUs (AMD EPYC).", "r²SCAN+rVV10 single point on a slab in our DFT code, with a search for lower electronic states, 2 runs (84 to 94 atoms): 105 to 219 s each on 16 vCPUs (AMD EPYC).", "optB88-vdW single point on a slab in our DFT code, with a search for lower electronic states, 2 runs (84 to 94 atoms): 30 to 67 s each on 16 vCPUs (AMD EPYC).", "RPBE single point on a slab in our DFT code, with a search for lower electronic states, 2 runs (84 to 94 atoms): 25 to 51 s each on 16 vCPUs (AMD EPYC).", "searches for saddles and their ends with a learned potential, and not DFT (94 atoms): 27 s on one shared H100.", "rev-vdW-DF2 force constants of an adsorbate by finite differences in our DFT code, 2 runs (94 atoms): 524 to 599 s each on 16 vCPUs (AMD EPYC)."]}